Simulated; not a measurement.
{"formula": "MgVO3", "space_group": "Cmcm", "property": "band gap and magnetic moments under pressure", "method": {"name": "r²SCAN+U (U = 1 eV on V), from cells of slightly less and more volume with the shape and atoms relaxed, at 0 K", "program": "dft", "known_error": "In our tests of r²SCAN on nine mostly stiff crystals without moments, the gap's dE/d ln V was on average 1.0 eV from the measured one and its dE/dP 7 meV per GPa, though a soft crystal's error per GPa can be many times that, and those tests say nothing of a magnet's slopes."}, "notes": ["The remaining notes are on the crystal's structure and ground state.", "r²SCAN+U can choose the wrong magnetic order, or give one to a crystal that really has none.", "A U can give moments to a compound with one d electron that really has none, as it does the metal SrVO₃, and VO₂, whose ions really pair."], "caution": "Some of these results are doubtful; see the notes after them.", "structure": {"cell": {"a": 5.258, "b": 10.104, "c": 5.229}, "sites": [["Mg", "4c", 0, 0.0743, 0.25], ["V", "4c", 0, 0.4294, 0.25], ["O", "4c", 0, 0.2663, 0.25], ["O", "8e", 0.2623, 0, 0]], "relaxed_in": "r²SCAN+U (U = 1 eV on V)", "starting_structure": "a measured one from the Crystallography Open Database"}, "values": {"gap_slope_with_pressure_meV_per_GPa": 4.1, "gap_slope_with_log_volume_eV": -0.49, "least_direct_gap_slope_with_log_volume_eV": -0.4, "log_moment_slope_with_log_volume": 0.27, "hydrostatic_bulk_modulus_GPa": 120}, "ground_state": {"method": "r²SCAN+U", "program": "dft", "energy_above_hull_meV_per_atom": 0, "band_gap_eV": 2.53, "magnetic_order": "antiferromagnetic", "kind_of_order_is_decided_in_this_method": false}, "notes_on_the_results": {"notes": ["With 2% less and more volume (steps of 0.02 in ln V), and the shape and atoms relaxed, in the same magnetic order, the pressure changes by +2.50 and −2.29 GPa, which is a bulk modulus of 120 GPa. Each 1% of volume changes a by 0.35%, b by 0.33% and c by 0.32%.", "The r²SCAN+U gap changes by +10 meV when squeezed and by −10 meV when stretched, so dE/d ln V is −0.49 eV and dE/dP is 4.1 meV per GPa.", "The least direct gap changes by +8 meV when squeezed and by −8 meV when stretched, so its dE/d ln V is −0.40 eV and its dE/dP is 3.3 meV per GPa.", "The integral of the spin density's size, which is 0.24 μB per atom, changes by −0.54% when squeezed and by +0.55% when stretched, so d ln m/d ln V is 0.27.", "A slope of under 1 eV in the volume is within the method's error, so even its sign is unsure.", "The remaining notes are on the crystal's structure and ground state.", "The crystal's relaxation began in space group Cmc2_1 with 10 atoms in the primitive cell, and ended within 0.03 Å of the higher symmetry of space group Cmcm.", "The magnetic order is undecided, since the lowest states are too close to rank with confidence.", "The gap depends on the order: in r²SCAN+U and on the same k-points, another state, with a net moment of 1.0 μB per formula unit, has a gap that is 0.14 eV narrower."]}, "run_times": {"this_property": ["r²SCAN+U relaxation in a fixed cell, 7 runs (20 atoms, 150 k-points, spin-polarised): from 27 s (1 step) to 4.2 min (6 steps) on 16 vCPUs, summing to 13 min.", "r²SCAN+U single point with band energies, 3 runs (20 atoms, 150 k-points, spin-polarised): from 26 s (bands at 46 k-points) to 56 s (bands at 30 k-points) on 16 vCPUs (AMD EPYC), summing to 1.8 min.", "Together these used 4.0 vCPU-hours."]}}